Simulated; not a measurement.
{"formula": "K4BiH", "space_group": "Cmcm", "property": "electric field gradients and quadrupole couplings", "method": {"name": "r²SCAN+rVV10", "program": "dft", "known_error": "In our tests on 74 crystals, 83 quadrupole couplings of various elements lay typically 10% from the measured ones, and within 25% four times in five, though small ones can be far off."}, "notes": ["The gradients are for atoms at rest. Vzz is the tensor's principal value of largest size. A coupling is the size of eQVzz/h, for the isotope's tabulated quadrupole moment Q (Stone, IAEA, INDC(NDS)-0833, 2021, and for Bi arXiv:2503.19488). A site's number counts its element's sites in the structure's order. The gradients are calculated with harder PAW data than usual, which can change the gradients at elements other than Bi by about a tenth.", "Spin–orbit coupling is left out, which can move the gradients at and beside Bi. In our tests it moved some heavy elements' by next to nothing, and Bi's in Bi₂Se₃ by over half.", "Our tests had no ²H.", "The remaining notes are on the crystal's structure and ground state.", "Without spin–orbit coupling, the gap in r²SCAN+rVV10 of a compound of Pb, Bi or Po can be far wider than the real one, as it is in PbTe and Bi₂Te₃.", "With spin–orbit coupling a gap in r²SCAN+rVV10 is usually too narrow, so it needn't be nearer the real one than the gap without."], "caution": "Some of these results are doubtful; see the notes after them.", "values": {"sites": {"K1": {"Vzz_1e21_V_per_m2": -2.8, "asymmetry": 0.07, "isotope": "39K", "quadrupole_coupling_size_MHz": 4.08, "highest_NQR_line_MHz": 2.04}, "K2": {"Vzz_1e21_V_per_m2": -1.03, "asymmetry": 0.19, "isotope": "39K", "quadrupole_coupling_size_MHz": 1.5, "highest_NQR_line_MHz": 0.755}, "K3": {"Vzz_1e21_V_per_m2": 0.54, "asymmetry": 0.99, "isotope": "39K", "quadrupole_coupling_size_MHz": 0.791, "highest_NQR_line_MHz": 0.456}, "Bi": {"Vzz_1e21_V_per_m2": -10.9, "asymmetry": 0.13, "Vzz_axis": "along a", "isotope": "209Bi", "quadrupole_coupling_size_MHz": 111, "highest_NQR_line_MHz": 18.6}, "H": {"Vzz_1e21_V_per_m2": -0.108, "asymmetry": 0.28, "isotope": "2H", "quadrupole_coupling_size_MHz": 0.0075, "highest_NQR_line_MHz": 0.0061}}}, "structure": {"cell": {"a": 5.888, "b": 18.529, "c": 7.576}, "sites": [["K", "4a", 0, 0, 0], ["K", "4c", 0, 0.425, 0.25], ["K", "8f", 0, 0.1919, 0.0053], ["Bi", "4c", 0, 0.6268, 0.25], ["H", "4c", 0, 0.9039, 0.25]], "relaxed_in": "r²SCAN+rVV10", "starting_structure": "a calculated one from the Alexandria database"}, "ground_state": {"method": "r²SCAN+rVV10", "program": "dft", "energy_above_hull_meV_per_atom": 17, "magnetic_order": "none"}, "notes_on_the_results": {"notes": ["By Löwdin's projections, Bi's p orbital along the axis of Vzz holds 1.60 electrons, and the two across it 1.56 each on average. These counts move charge from anions to cations, so they compare only between sites with like neighbours, and to about 0.03 electron. In our tests an imbalance of under 0.2 electron followed the gradient poorly.", "Where the asymmetry is near 1, Vzz's sign and axis say little."]}, "run_times": {"this_property": ["r²SCAN+rVV10 single point with electric field gradients (12 atoms, 120 k-points, 800 eV cutoff): 74 s on 4 vCPUs (Intel Xeon).", "r²SCAN+rVV10 single point (12 atoms, 120 k-points): 32 s on 4 vCPUs (Intel Xeon).", "Together these used 7.1 vCPU-minutes."]}}